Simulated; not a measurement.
{"formula": "U3Fe2Si7", "space_group": "Cmmm", "property": "relaxed structure and formation energy", "method": {"name": "r²SCAN", "program": "dft", "known_error": "On compounds of Pa to Cm in our tests, with or without rVV10, it missed over 50 measured formation enthalpies by 0.07 to 0.08 eV per atom and 147 volumes by 2.2% on average."}, "notes": ["A learned potential took the relaxation's first steps, and DFT finished it. No distortion of lower symmetry was looked for, except any that an order of spins or orbitals brings, so the crystal may be unstable against one.", "The hull is built from a list of measured and predicted phases of these elements, in the same method. Most of those were relaxed by a learned potential and then loosely by DFT, which in a few left the potential's cell as it was.", "In our tests the cohesive energies of 22 transition metals missed by 0.4 eV per atom on average, and a compound carries its elements' errors in proportion.", "In our tests the cohesive energies of Th to Cm missed by up to 1 eV per atom.", "The states at the Fermi level are averaged over about 0.1 eV.", "A label such as U1 counts that element's sites, in the structure's order.", "Our list of phases has no other structure of this formula, so none was compared.", "r²SCAN puts the magnetic metals Cr, Fe and Co too low in energy beside many of their compounds, so one that has been made can seem unstable, most of all where that element is among its competing phases. In our tests, the formation energies of CoSb, Co₂P, Zr₂Co, HfCo₂, FeGe, FeSi and Cr₃Si lay about 0.1 to 0.2 eV per atom above measured ones, but those of Pt's alloys with Cr or Fe (CrPt₃, FePt, FePt₃ and Fe₃Pt) lay about as far below.", "A partly filled 5f shell has several states in r²SCAN, and a calculation can end in one that is up to 0.1 eV per atom above the lowest, with another gap and another ranking of the magnetic orders. In our tests, r²SCAN's volumes for metals with moments on uranium ran from 4% too small to 7% too large.", "The moments on uranium are the spins alone, without the orbital moment, which opposes the spin and is usually as large or larger. The real moments on uranium, and their order, may be quite different, and in many such metals they vanish.", "Uranium has no stable isotope, so this crystal is radioactive.", "DFT can miss strong correlation in the 5f bands of uranium, so the real states at the Fermi level may be quite different.", "r²SCAN can give a metal moments that are too large, or that the real one lacks, and can choose the wrong order."], "caution": "Some of these results are doubtful; see the notes after them.", "structure": {"cell": {"a": 3.979, "b": 24.59, "c": 4.034}, "sites": [["U", "2a", 0, 0, 0], ["U", "4j", 0, 0.3164, 0.5], ["Fe", "4i", 0, 0.1268, 0], ["Si", "2c", 0.5, 0, 0.5], ["Si", "4i", 0, 0.2202, 0], ["Si", "4i", 0, 0.4136, 0], ["Si", "4j", 0, 0.0868, 0.5]], "relaxed_in": "r²SCAN", "before_relaxation": {"source": "a measured one from the Crystallography Open Database", "space_group": "Cmmm", "cell": {"a": 4.02, "b": 24.367, "c": 4.028}, "sites": [["U", "2a", 0, 0, 0], ["U", "4j", 0, 0.3164, 0.5], ["Fe", "4i", 0, 0.1283, 0], ["Si", "2c", 0.5, 0, 0.5], ["Si", "4i", 0, 0.2235, 0], ["Si", "4i", 0, 0.4138, 0], ["Si", "4j", 0, 0.0873, 0.5]]}}, "values": {"formation_energy_eV_per_atom": -0.429, "energy_above_hull_meV_per_atom": 0, "cohesive_energy_eV_per_atom": 5.3, "band_gap_eV": 0.0, "states_at_fermi_level_per_eV_per_atom": 0.4, "unenhanced_sommerfeld_coefficient_mJ_per_K2_per_mol_of_atoms": 0.95, "density_g_per_cm3": 8.6, "volume_Å3_per_atom": 16.44, "magnetic_order": "antiferromagnetic", "kind_of_order_is_decided_in_this_method": true, "net_moment_μB_per_formula_unit": 0.0, "formation_energy_with_spin_orbit_eV_per_atom": -0.441, "band_gap_with_spin_orbit_eV": 0.0, "states_at_fermi_level_with_spin_orbit_per_eV_per_atom": 0.68, "dimensions_of_bonding": 3, "is_polar": false, "nearest_neighbours_Å": {"Fe–Si": 2.22, "U–Si": 2.83}, "neighbours": {"U1": "12 Si (4 at 2.83, 4 at 2.91 and 4 at 2.94 Å) and 2 Fe at 3.12 Å", "U2": "10 Si at 2.97 to 3.13 Å and 4 Fe at 3.16 Å", "Fe": "5 Si (2 at 2.22, 2 at 2.24 and 1 at 2.30 Å) and 5 U (1 at 3.12 and 4 at 3.16 Å)", "Si1": "4 U at 2.83 Å and 8 Si (4 at 2.92 and 4 at 2.93 Å) [cuboctahedron]", "Si2": "1 Fe at 2.30 Å, 2 Si at 2.47 Å and 6 U (4 at 2.97 and 2 at 3.11 Å)", "Si3 and Si4": "2 Fe at 2.22 to 2.24 Å (127 to 128° apart), 6 Si at 2.83 to 2.93 Å and 4 U at 2.91 to 3.13 Å"}, "shortest_distances_of_other_pairs_Å": {"U–U": 3.82, "Fe–Fe": 3.98}, "lowest_mixture_of_other_formulas": [{"formula": "UFeSi2", "space_group": "Cmcm", "share_of_atoms": 0.5, "formation_energy_eV_per_atom": -0.457, "structure_is_from": "our own calculations"}, {"formula": "USi2", "space_group": "P6/mmm", "share_of_atoms": 0.375, "formation_energy_eV_per_atom": -0.427, "structure_is_from": "the Materials Project"}, {"formula": "FeSi2", "space_group": "Cmce", "share_of_atoms": 0.125, "formation_energy_eV_per_atom": -0.284, "structure_is_from": "the Materials Project"}], "energy_above_that_mixture_meV_per_atom": -5}, "measured": ["Measured at an unlisted temperature: a = 4.020 Å, b = 24.367 Å and c = 4.028 Å (Kristallografiya 26, 186, 1981; COD 1529537). The relaxed volume is the same. In the measured cell, the relaxed fractional coordinates put every atom within 0.08 Å of its measured place. One Si atom's 2 nearest Si in the measured crystal lie at a mean of 2.39 Å, and in the relaxed one the same atoms lie at a mean of 2.47 Å. Either the calculation or the measurement may be at fault, since published coordinates are often much less sure than the cell.", "Measured: density 8.6 g/cm³ (X-ray density, X-ray diffraction).", "Measured: volume 16.44 Å³/atom (diffraction)."], "notes_on_the_results": {"notes": ["The values with spin–orbit coupling rest on a further run, with no atom moved and the spins started along c. All the others leave it out. With Pa to Cm we haven't tested the coupling's effect on the formation energy, which can differ much between functionals. The coupling's change in the states at the Fermi level is so large that it may come from a sharp peak in the density of states, and is then unreliable.", "The formation energy is relative to α-U, ferromagnetic bcc Fe and diamond Si.", "The relaxed crystal is itself among the listed phases, one from the Materials Project, and the Materials Project or the COD lists a sample in its space group."]}, "run_times": {"relaxation_and_ground_state": ["r²SCAN single point, 2 runs (12 atoms): 30 s (240 k-points, light settings) and 72 s (60 k-points, spin-polarised) on 4 vCPUs (AMD EPYC).", "r²SCAN single point, 37 runs (spin-polarised): from 29 s (12 atoms, 200 k-points, light settings) to 16 min (24 atoms, 120 k-points, light settings) on 16 vCPUs (AMD EPYC), summing to 98 min.", "r²SCAN relaxation, 4 runs (spin-polarised): from 2.6 min (12 atoms, 200 k-points, 7 steps) to 7.3 min (24 atoms, 120 k-points, 6 steps) on 16 vCPUs (AMD EPYC), summing to 19 min.", "r²SCAN single point with band energies (24 atoms, 320 k-points, bands at 123 k-points, spin-polarised): 4.2 min on 16 vCPUs (AMD EPYC).", "r²SCAN single point with density of states (24 atoms, 48 k-points, 384-point k-mesh for the density of states, spin-polarised): 92 s on 16 vCPUs (AMD EPYC).", "r²SCAN+SOC single point with density of states (24 atoms, 48 k-points, 384-point k-mesh for the density of states): 18 min on 16 vCPUs (AMD EPYC).", "Together these used 38 vCPU-hours."]}}